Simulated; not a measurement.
{"formula": "SnSi(PO4)2", "space_group": "C2/m", "property": "electronic permittivity and Born charges", "method": {"name": "HSE06 perturbation theory, with the ions held, on the structure from r²SCAN", "program": "dft", "known_error": "In our tests of HSE06 on 19 crystals without moments, the electronic permittivity was typically 2% from the measured one, and at worst 35% too low."}, "notes": ["The indices and the reflectance, at normal incidence, hold well below the gap and above the vibrations, and the polarisability is by Clausius and Mossotti's relation. A single permittivity is a mean over directions, and the single index and the reflectance follow from the mean electronic permittivity. The principal indices are listed lowest first, and the birefringence is their spread.", "Tensors have x along a and y in the plane of a and b, and a Born tensor is that of the atom at its site's listed position, with a row for each direction of the field. An element's sites are numbered in the structure's order.", "The values leave out spin–orbit coupling.", "The remaining notes are on the crystal's structure and ground state.", "The gap in r²SCAN is typically 20 to 30% too narrow, by our tests."], "caution": "Some of these results are doubtful; see the notes after them.", "structure": {"cell": {"a": 7.768, "b": 4.988, "c": 7.259, "beta": 93.33}, "sites": [["Sn", "2a", 0, 0, 0], ["Si", "2c", 0, 0, 0.5], ["P", "4i", 0.3625, 0, 0.7018], ["O", "4i", 0.2191, 0, 0.5504], ["O", "4i", 0.3076, 0, 0.8981], ["O", "8j", 0.0237, 0.2477, 0.3245]], "relaxed_in": "r²SCAN", "starting_structure": "a calculated one from the Alexandria database"}, "values": {"electronic_permittivity": 3.22, "refractive_index": 1.79, "principal_refractive_indices": [1.779, 1.789, 1.815], "birefringence": 0.037, "reflectance_below_the_gap": 0.081, "electronic_polarisability_Å3_per_formula_unit": 14.3, "electronic_permittivity_tensor": [[3.17, 0, -0.03], [0, 3.2, 0], [-0.03, 0, 3.29]], "born_charges_e": [{"site": "Sn", "mean": 3.58, "tensor": [[3.6, 0, -0.18], [0, 3.2, 0], [-0.53, 0, 3.92]]}, {"site": "Si", "mean": 4.42, "tensor": [[4.38, 0, -0.61], [0, 4.12, 0], [0.53, 0, 4.74]]}, {"site": "P", "mean": 3.76, "tensor": [[3.51, 0, 0.03], [0, 4.07, 0], [0.13, 0, 3.71]]}, {"site": "O1", "mean": -1.81, "tensor": [[-2.45, 0, -0.77], [0, -1.15, 0], [-0.88, 0, -1.82]]}, {"site": "O2", "mean": -1.9, "tensor": [[-2.16, 0, 0.54], [0, -1.57, 0], [0.53, 0, -1.98]]}, {"site": "O3", "mean": -2.02, "tensor": [[-1.44, -0.79, 0.29], [-0.78, -2.51, 0.17], [0.11, 0.2, -2.12]]}]}, "ground_state": {"method": "r²SCAN", "program": "dft", "energy_above_hull_meV_per_atom": 48, "magnetic_order": "none"}, "notes_on_the_results": {"notes": ["The structure's stability wasn't tested in HSE06. In r²SCAN a vibration at Γ is imaginary, at 86i cm⁻¹."]}, "run_times": {"this_property": ["HSE06 single point (12 atoms, 18 k-points): 16 s on 16 vCPUs (Intel Xeon).", "HSE06 DFPT permittivity and Born charges with their ground state (12 atoms, 18 k-points, further k-points of its own for the field's response): 57 s on 16 vCPUs (Intel Xeon).", "Together these used 19 vCPU-minutes."]}}